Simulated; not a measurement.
{"formula": "TiMnIrGa", "space_group": "I-4m2", "property": "relaxed structure and formation energy", "method": {"name": "r²SCAN", "program": "dft", "known_error": "On alloys and other crystals with few anions or none in our tests, it missed measured formation enthalpies by 0.05 eV per atom and volumes by 1.5% on average. Its competing phases and elements may have used any of our builds. Put on one zero, their energies agreed within 0.13 meV per atom in nine of ten, but about one magnetic run in fifty ended in another state."}, "notes": ["A learned potential took the relaxation's first steps, and DFT finished it. No distortion of lower symmetry was looked for, except any that an order of spins or orbitals brings, so the crystal may be unstable against one.", "The values with spin–orbit coupling rest on a further run, with no atom moved and the spins started along c. All the others leave it out.", "The hull is built from a list of measured and predicted phases of these elements, in the same method. Most of those were relaxed by a learned potential and then loosely by DFT, which in a few left the potential's cell as it was.", "In our tests the cohesive energies of 22 transition metals missed by 0.4 eV per atom on average, and a compound carries its elements' errors in proportion.", "Our list of phases has no other structure of this formula, so none was compared.", "Its gap is called direct or indirect in the zone of the magnetic cell, which is 4 times as large as the crystal's primitive cell and folds its bands.", "r²SCAN can choose the wrong magnetic order, or give one to a crystal that really has none."], "caution": "Some of these results are doubtful; see the notes after them.", "structure": {"cell": {"a": 4.442, "c": 5.847}, "sites": [["Ti", "2a", 0, 0, 0], ["Mn", "2c", 0, 0.5, 0.25], ["Ir", "2d", 0, 0.5, 0.75], ["Ga", "2b", 0, 0, 0.5]], "relaxed_in": "r²SCAN", "before_relaxation": {"source": "a calculated one from the Open Quantum Materials Database", "space_group": "F-43m", "cell": {"a": 6.033}, "sites": [["Ti", "4a", 0, 0, 0], ["Mn", "4c", 0.25, 0.25, 0.25], ["Ir", "4d", 0.75, 0.75, 0.75], ["Ga", "4b", 0.5, 0.5, 0.5]]}}, "values": {"formation_energy_eV_per_atom": -0.63, "energy_above_hull_meV_per_atom": 28, "cohesive_energy_eV_per_atom": 5.1, "band_gap_eV": 0.11, "gap_is_direct": false, "least_direct_gap_eV": 0.15, "density_g_per_cm3": 10.5, "volume_Å3_per_atom": 14.42, "magnetic_order": "antiferromagnetic", "kind_of_order_is_decided_in_this_method": true, "net_moment_μB_per_formula_unit": 0.0, "formation_energy_with_spin_orbit_eV_per_atom": -0.624, "band_gap_with_spin_orbit_eV": 0.1, "dimensions_of_bonding": 3, "is_polar": false, "nearest_neighbours_Å": {"Mn–Ga": 2.66, "Ti–Ir": 2.66, "Ti–Mn": 2.66}, "neighbours": {"Ti": "4 Mn at 2.66 Å, 4 Ir at 2.66 Å and 2 Ga at 2.92 Å", "Mn": "4 Ti at 2.66 Å, 4 Ga at 2.66 Å and 2 Ir at 2.92 Å", "Ir": "4 Ti at 2.66 Å, 4 Ga at 2.66 Å and 2 Mn at 2.92 Å", "Ga": "4 Mn at 2.66 Å, 4 Ir at 2.66 Å and 2 Ti at 2.92 Å"}, "lowest_mixture_of_other_formulas": [{"formula": "TiIrGa", "space_group": "P-62m", "share_of_atoms": 0.6, "formation_energy_eV_per_atom": -0.865, "structure_is_from": "Alexandria"}, {"formula": "Mn3Ga", "space_group": "I4/mmm", "share_of_atoms": 0.2, "formation_energy_eV_per_atom": -0.172, "structure_is_from": "the Materials Project"}, {"formula": "Mn3Ir", "space_group": "Pm-3m", "share_of_atoms": 0.1, "formation_energy_eV_per_atom": -0.363, "structure_is_by_analogy": true}, {"formula": "Ti2MnIr", "space_group": "Fm-3m", "share_of_atoms": 0.1, "formation_energy_eV_per_atom": -0.682, "structure_is_from": "the Materials Project"}], "energy_above_that_mixture_meV_per_atom": 28}, "notes_on_the_results": {"notes": ["The crystal's relaxation began in space group F-43m with 4 atoms in the primitive cell, and didn't keep that symmetry.", "The formation energy is relative to ω-Ti (lower in r²SCAN than its usual form), antiferromagnetic δ-Mn (lower in r²SCAN than its usual form), fcc Ir and α-Ga.", "Spin–orbit coupling changes the gap by at most a third, and on average narrows the direct gaps by under a third of the least one, so the bands are taken not to be inverted by it.", "Calculated moments can open a gap as narrow as this crystal's in one that is really a metal, as r²SCAN's do in TaSe₂, though a real gap may also be wider."]}, "run_times": {"relaxation_and_ground_state": ["The learned potential PET-OMat, first guess at the structure, which DFT may not use (4 atoms): 9 s on 4 vCPUs (AMD EPYC).", "r²SCAN single point (4 atoms, 6×6×6 k-mesh, spin-polarised): 10 s on 4 vCPUs (AMD EPYC).", "r²SCAN relaxation (4 atoms, 9×9×9 k-mesh, spin-polarised, 6 steps): 17 s on 4 vCPUs (AMD EPYC).", "r²SCAN relaxation, 3 runs (spin-polarised): from 14 s (4 atoms, 15×15×15 k-mesh, 5 steps) to 21 s (16 atoms, 75 k-points, 6 steps) on 16 vCPUs (AMD EPYC), summing to 55 s.", "r²SCAN single point, 6 runs (spin-polarised, light settings): from 8 s (4 atoms, 9×9×9 k-mesh) to 23 s (8 atoms, 512 k-points) on 4 vCPUs (AMD EPYC), summing to 89 s.", "r²SCAN single point, 4 runs (spin-polarised): from 13 s (16 atoms, 256 k-points, light settings) to 52 s (16 atoms, 1,024 k-points) on 16 vCPUs (AMD EPYC), summing to 1.8 min.", "r²SCAN single point with band energies, 2 runs (16 atoms, 1,024 k-points, spin-polarised): 55 s (bands at 72 k-points) and 57 s (bands at 24 k-points) on 16 vCPUs (AMD EPYC).", "r²SCAN single point with band energies (16 atoms, 75 k-points, bands at 12 k-points, spin-polarised): 33 s on 4 vCPUs (AMD EPYC).", "r²SCAN+SOC single point with band energies, 2 runs (16 atoms, 75 k-points): 28 s (bands at 12 k-points) and 30 s (with a search for the band edges over many further k-points) on 16 vCPUs (AMD EPYC).", "Together these used 99 vCPU-minutes."]}}